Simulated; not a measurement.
{"formula": "LaMgCu", "space_group": "C2/m", "property": "electric field gradients and quadrupole couplings", "method": {"name": "r²SCAN", "program": "dft", "known_error": "In our tests on 74 crystals, 83 quadrupole couplings of various elements lay typically 10% from the measured ones, and within 25% four times in five, though small ones can be far off."}, "notes": ["The gradients are for atoms at rest. Vzz is the tensor's principal value of largest size. A coupling is the size of eQVzz/h, for the isotope's tabulated quadrupole moment Q (Stone, IAEA, INDC(NDS)-0833, 2021)."], "caution": "Some of these results are doubtful; see the notes after them.", "structure": {"cell": {"a": 12.476, "b": 4.445, "c": 5.419, "beta": 100.7}, "sites": [["La", "4i", 0.1283, 0, 0.3051], ["Mg", "4i", 0.4105, 0, 0.2082], ["Cu", "4i", 0.2238, 0, 0.8652]], "relaxed_in": "r²SCAN", "starting_structure": "a calculated one from the Alexandria database"}, "values": {"sites": {"La": {"Vzz_1e21_V_per_m2": 3.98, "asymmetry": 0.69, "isotope": "139La", "quadrupole_coupling_size_MHz": 19.8, "highest_NQR_line_MHz": 4.03}, "Mg": {"Vzz_1e21_V_per_m2": 0.71, "asymmetry": 0.79, "isotope": "25Mg", "quadrupole_coupling_size_MHz": 3.4, "highest_NQR_line_MHz": 0.931}, "Cu": {"Vzz_1e21_V_per_m2": 6.61, "asymmetry": 0.36, "Vzz_axis": "towards a neighbouring La", "isotope": "63Cu", "quadrupole_coupling_size_MHz": 35.2, "highest_NQR_line_MHz": 18.0}}}, "ground_state": {"method": "r²SCAN", "program": "dft", "energy_above_hull_meV_per_atom": 24, "magnetic_order": "none"}, "notes_on_the_results": {"notes": ["By Löwdin's projections, Cu's d orbitals hold 9.74 electrons, and dxy + dx²−y² − (dxz + dyz)/2 − dz² is +0.03, with z along the axis of Vzz. These counts move charge from anions to cations, so they compare only between sites with like neighbours, and to about 0.03 electron. A positive imbalance makes Vzz more positive, but uneven p orbitals, which aren't counted, often outweigh it.", "At La and Mg, a coarser mesh of k-points may change the gradient by up to a quarter, or by 0.04 × 10²¹ V/m² where it is small.", "The remaining notes are on the crystal's structure and ground state.", "Another structure of this formula, one from the Materials Project in space group P-62m, lies 15 meV per atom below the crystal."]}, "run_times": {"this_property": ["r²SCAN single point with electric field gradients, 2 runs (6 atoms): 25 s (1,200 k-points) and 45 s (2,808 k-points) on 16 vCPUs (Intel Xeon).", "r²SCAN single point (6 atoms, 672 k-points): 53 s on 4 vCPUs (Intel Xeon).", "Together these used 22 vCPU-minutes."]}}